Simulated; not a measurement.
{"conductor": "RuAl (CsCl type)", "grain_boundary": "asymmetric 35.4° boundary (1 -4 1)/(-11 -4 5) (Σ27)", "guest": "Al in place of Ru", "series": ["Al in place of Ru at the asymmetric 35.4° boundary (1 -4 1)/(-11 -4 5) (Σ27) of RuAl (CsCl type)", "3.53 guests per nm² at the asymmetric 35.4° boundary (1 -4 1)/(-11 -4 5) (Σ27) of RuAl (CsCl type)"], "method_of_the_energies": "Plane-wave PAW DFT in our DFT code, at 0 K, without vibrations or spin–orbit coupling. The periodic cell has 266 atoms, and two boundaries about 16 Å apart, which an inversion makes alike. r²SCAN relaxed its atoms (to 0.015 eV/Å, on a coarser mesh, and without the program's test for saddles) and its third vector. The energies are single points on a mesh of 18 k-points in the whole zone, in a single layer along the normal, with a Gaussian smearing of 0.15 eV extrapolated to none, and with the search for lower electronic states on. Those in PBEsol and RPBE are on r²SCAN's structures, scaled evenly to each method's own bulk volume. The plane waves fade out smoothly around 450 eV in r²SCAN, 450 eV in PBEsol and 450 eV in RPBE. The segregation energy is the mean cost of moving a guest to the boundary from the perfect crystal, so a negative one favours the boundary. In the perfect crystal the guest is the same antisite, which needn't be the way in which the crystal takes up that excess. That cell is fixed, and has 144 sites and 70 k-points. Any of the host's formula units that are gained or lost count at the bulk's energy. The clean boundary has the same cutoffs and k-points.", "method_of_the_resistance": "Landauer transmission at zero bias between two semi-infinite perfect crystals, from plane-wave PAW DFT in our DFT code, in r²SCAN, PBEsol and LAK (the meta-GGA of Lebeda, Aschebrock and Kümmel), all on one structure. The junction's potential comes from a slab of 390 atoms, with about 15 Å or more of each crystal, k-points that span 38 Å or more, a Gaussian smearing of 0.1 eV and no search for lower electronic states. Each crystal's potential comes from a bulk run of its own. The plane waves fade out smoothly around 450 eV in r²SCAN, 360 eV in PBEsol and 570 eV in LAK. The conductance per area, G, is averaged over the electrons' energies at 300 K, with the atoms at rest, and is summed over 42 inequivalent k-points in r²SCAN, on a fixed mesh of 10×8. With G₁ and G₂ the perfect crystals' ballistic conductances, the specific resistance is 1/G − (1/G₁ + 1/G₂)/2, a formula that takes the arriving electrons' directions to be randomised. 1 fΩ m² is 10⁻¹⁵ Ω m². The junction is one boundary of the periodic cell, cut midway to the next on each side, and not relaxed again. The program's second, refined self-consistent run was left out.", "structure_found_by": "The clean boundary is the lowest that r²SCAN relaxed after a search on learned potentials. Each of its repeats was given 4 guests. 4 independent searches, and one more from their best, made 14,213 trials on the learned NEP89 and PET-MAD-XS, many with annealing, that varied the guests' places and the host's atoms. The learned PET-MAD ranked the best, and another learned potential annealed the lowest again. r²SCAN relaxed 13 candidates, and this is the lowest that ended soundly, as the relaxation's mesh ranked them. No larger repeat was tried, and the search kept the boundary to a layer about 10 Å thick. The host could rebuild, so the added resistance includes any change of the host's own form, and the segregation energy any gain that the clean boundary's search had missed. A guest here is one more Al atom and one Ru atom fewer, on no fixed site.", "tests": "For three lone O and C atoms at such boundaries in Ru and Cu, finer meshes at the boundary changed the segregation energy by at most 0.025 eV (2.5%). A finer sum over k-points, with 15 Å of each crystal in place of 11, changed the added resistance by at most 3% of itself. Thicker grains weren't tested with a guest. Without one, grains about 1.7 times as thick changed the resistance by 7% in MoSi2, by 4% in Cu and by under 2% in seven other conductors. On 15 ordered grain boundaries in 11 conductors, 25 Å of each crystal in the slab changed the resistance by at most 0.5%. As a second code, SIESTA with TBtrans repeated 21 of our smaller general boundaries and faults in PBEsol, on the same structures and by the same formula. Of those, 9 had guests, and all were drawn at random. Our DFT code's whole resistance differed from SIESTA's by a median 0.9%, and by at most 19%.", "lab_check": "We found no usable measurement of what a known amount of an impurity adds to a boundary's resistance. On elemental metals' clean boundaries this method missed its lab check, as in earlier studies, since real polycrystals resisted up to several times as much. These energies haven't been compared with measurements.", "geometry": {"chosen": "At random, from the boundaries with unlike planes on the two sides that fit a small periodic cell, are turned by over 15° and lie over 10° from a symmetric one, leaving out those near Σ3 to Σ11. It stands for a general boundary, but isn't a draw from a real film's.", "lower grain": {"plane": "(1 -4 1)", "along_x": "[-1 -1 -3]"}, "upper grain": {"plane": "(-11 -4 5)", "along_x": "[-1 -1 -3]"}, "disorientation_deg": 35.4, "that_smallest_equivalent_rotation's_axis_from_the_boundary's_normal_deg": 18, "sigma": 27, "largest_strain_of_either_grain_in_the_plane_percent": 0.0, "r²SCAN_lattice_constants_A": [2.983, 2.983, 2.983]}, "doubts": ["The added resistance includes any change of the host's own form, which wasn't told apart from the guests' effect."], "guests_per_nm2": 3.53, "Al_atoms_beyond_the_formula's_per_nm2": 7.1, "segregation_energy_eV": {"r²SCAN": -0.97, "PBEsol": -1.03, "RPBE": -0.96}, "resistance": {"r²SCAN": {"specific_resistance_fOhm_m2": 1.77, "conductance_per_fOhm_m2": 0.3968, "perfect_crystal's_ballistic_conductance_per_fOhm_m2": {"lower grain": 1.31, "upper grain": 1.36}, "percent_of_channels_reflected": {"lower grain": 69.6, "upper grain": 70.8}, "percent_that_must_reflect_for_want_of_a_channel_at_the_same_wavevector_of_this_cell": {"lower grain": 2.0, "upper grain": 6.0}, "change_in_the_resistance_on_every_other_k_point_percent": 0.3}, "PBEsol": {"specific_resistance_fOhm_m2": 1.68, "conductance_per_fOhm_m2": 0.4115, "perfect_crystal's_ballistic_conductance_per_fOhm_m2": {"lower grain": 1.32, "upper grain": 1.36}, "percent_of_channels_reflected": {"lower grain": 68.8, "upper grain": 69.7}, "percent_that_must_reflect_for_want_of_a_channel_at_the_same_wavevector_of_this_cell": {"lower grain": 2.0, "upper grain": 5.0}, "change_in_the_resistance_on_every_other_k_point_percent": 0.1}, "LAK": {"specific_resistance_fOhm_m2": 1.9, "conductance_per_fOhm_m2": 0.3764, "perfect_crystal's_ballistic_conductance_per_fOhm_m2": {"lower grain": 1.3, "upper grain": 1.35}, "percent_of_channels_reflected": {"lower grain": 71.1, "upper grain": 72.1}, "percent_that_must_reflect_for_want_of_a_channel_at_the_same_wavevector_of_this_cell": {"lower grain": 2.0, "upper grain": 6.0}, "change_in_the_resistance_on_every_other_k_point_percent": 0.4}}, "its_range_across_methods_as_percent_of_their_mean": 12.3, "resistivity_that_one_such_boundary_across_a_line_every_10_nm_would_add_uOhm_cm": {"r²SCAN": 17.7, "PBEsol": 16.8, "LAK": 19.0}, "the_clean_boundary": {"r²SCAN_energy_J_m2": 1.78, "specific_resistance_fOhm_m2": {"r²SCAN": 1.66, "PBEsol": 1.56, "LAK": 1.77}}, "added_resistance": {"fOhm_m2": {"r²SCAN": 0.114, "PBEsol": 0.118, "LAK": 0.131}, "as_percent_of_the_clean": {"r²SCAN": 6.9, "PBEsol": 7.6, "LAK": 7.4}, "agreement": "Every method has the resistance rise.", "fOhm_m2_on_every_other_k_point": {"r²SCAN": 0.117, "PBEsol": 0.12, "LAK": 0.134}}, "the_boundary": {"about": "In r²SCAN, against the perfect crystal with as many atoms, so that the excess volume and the changes in pairs include the change of composition. An atom is disturbed if its dozen or so nearest neighbours lie, as a root mean square, over 0.26 Å from their places on either side, where one of the wrong element counts as missing. A guest's neighbours reach to 1.25 times its shortest bond to another element, allowing for the atoms' sizes.", "the_guest_in_the_bulk": {"sort": "in an atom's place", "neighbours_A": [["Al", 2.72], ["Al", 2.72], ["Al", 2.72], ["Al", 2.72], ["Al", 2.73], ["Al", 2.73], ["Al", 2.73], ["Al", 2.73], ["Ru", 2.87], ["Ru", 2.87], ["Ru", 2.87], ["Ru", 2.87], ["Ru", 2.87], ["Ru", 2.88]], "Voronoi_volume_A3": 14.4, "Bader_charge_e": 0.77}, "host's_atoms_gained_by_each_repeat": 2, "with_the_guests": {"repeat's_area_A2": 113.3, "excess_volume_A3_per_A2": 0.34, "disturbed_atoms_per_nm2": 45.9, "thickness_of_their_layer_A": 8.0, "change_in_pairs_within_2.78_A_per_nm2": {"Al–Al": 22.1, "Al–Ru": -40.6, "Ru–Ru": 0.9}, "shortest_distances_A": {"Al–Al": {"here": 2.5, "in_the_bulk": 2.98}, "Al–Ru": {"here": 2.35, "in_the_bulk": 2.58}, "Ru–Ru": {"here": 2.58, "in_the_bulk": 2.98}}, "roomiest_hole's_distance_to_its_atoms_A": {"here": 2.15, "in_the_bulk": 1.67}}, "clean": {"repeat's_area_A2": 113.3, "excess_volume_A3_per_A2": 0.39, "disturbed_atoms_per_nm2": 41.5, "thickness_of_their_layer_A": 7.6, "change_in_pairs_within_2.78_A_per_nm2": {"Al–Al": 8.8, "Al–Ru": -36.2, "Ru–Ru": 13.2}, "shortest_distances_A": {"Al–Al": {"here": 2.59, "in_the_bulk": 2.98}, "Al–Ru": {"here": 2.34, "in_the_bulk": 2.58}, "Ru–Ru": {"here": 2.5, "in_the_bulk": 2.98}}, "roomiest_hole's_distance_to_its_atoms_A": {"here": 2.19, "in_the_bulk": 1.67}}}, "structure": {"repeat_in_the_plane_A": [[9.8936, 0.0, 0.0], [-4.4971, 11.4477, 0.0]], "lower_crystal": {"fills_the_heights_below_A": -0.352, "vectors_A": [[1.7988, 3.8159, 0.0], [-8.0948, 3.8159, 0.0], [-2.6983, -1.06, 0.7031]], "atoms_A": [["Ru", 2.249, -1.06, 0.703], ["Al", 0.0, 0.0, 0.0]]}, "atoms_between_A": [["Al", 3.62, 7.63, -0.041], ["Ru", -1.331, 7.658, -0.041], ["Al", 0.0, 0.0, 0.0], ["Ru", 4.947, 0.0, 0.0], ["Al", 1.776, 3.817, 0.041], ["Ru", 6.728, 3.79, 0.041], ["Ru", 5.843, 6.568, 0.678], ["Al", 0.91, 6.565, 0.679], ["Al", 2.701, 10.406, 0.699], ["Ru", -2.239, 10.408, 0.701], ["Al", -0.898, 2.723, 0.702], ["Ru", 4.027, 2.731, 0.742], ["Al", -1.781, 5.522, 1.357], ["Ru", 4.953, 9.366, 1.387], ["Al", 0.011, 9.365, 1.397], ["Ru", 3.138, 5.504, 1.409], ["Ru", 1.348, 1.685, 1.442], ["Al", 6.26, 1.689, 1.46], ["Al", -2.697, 8.269, 2.03], ["Ru", 2.277, 8.272, 2.03], ["Al", 5.347, 4.393, 2.116], ["Ru", 0.41, 4.413, 2.132], ["Al", 3.591, 0.634, 2.173], ["Ru", 8.514, 0.645, 2.176], ["Al", 4.519, 7.249, 2.719], ["Ru", -0.449, 7.238, 2.736], ["Ru", 7.639, 3.378, 2.821], ["Al", 2.668, 3.377, 2.848], ["Al", -3.626, 11.097, 2.861], ["Ru", 1.378, 11.052, 2.869], ["Ru", 6.721, 6.118, 3.383], ["Al", 1.741, 6.141, 3.472], ["Al", 3.595, 9.977, 3.511], ["Al", -0.049, 2.286, 3.556], ["Ru", -1.378, 9.929, 3.586], ["Ru", 4.908, 2.32, 3.757], ["Al", 1.01, 8.884, 4.024], ["Al", -0.938, 5.202, 4.139], ["Ru", 5.924, 9.006, 4.168], ["Ru", 4.001, 5.114, 4.203], ["Al", 7.161, 1.306, 4.373], ["Ru", 2.164, 1.288, 4.378], ["Al", -1.855, 7.73, 4.74], ["Al", 4.405, 0.128, 4.788], ["Ru", 3.197, 7.835, 4.807], ["Al", 6.3, 4.078, 4.831], ["Ru", 1.193, 4.026, 4.962], ["Ru", 9.231, 0.137, 5.2], ["Al", 5.434, 6.864, 5.292], ["Ru", 0.459, 6.926, 5.597], ["Al", 3.413, 3.15, 5.624], ["Al", -2.764, 10.747, 5.833], ["Al", -0.307, 9.371, 6.113], ["Ru", 2.066, 10.715, 6.117], ["Al", 4.648, 9.299, 6.19], ["Al", 2.651, 5.773, 6.245], ["Ru", 7.405, 5.824, 6.277], ["Al", 0.559, 1.849, 6.306], ["Al", -1.115, 3.838, 6.446], ["Al", 5.328, 1.533, 6.655], ["Al", 2.3, 8.365, 6.91], ["Ru", -2.491, 8.628, 7.151], ["Ru", 7.543, 1.965, 7.474], ["Ru", 4.572, 6.934, 7.541], ["Ru", 1.144, 4.072, 7.546], ["Al", 6.025, 4.219, 7.677], ["Al", -0.482, 6.332, 7.684], ["Ru", -0.715, 11.126, 7.793], ["Al", 4.133, 11.316, 7.864], ["Al", 2.52, 1.921, 7.985], ["Ru", 1.827, 6.676, 8.557], ["Al", 0.472, 8.938, 8.563], ["Al", 5.495, 8.996, 8.639], ["Al", 6.901, 6.646, 8.679], ["Al", 3.333, 4.616, 8.823], ["Ru", -1.623, 4.516, 8.831], ["Ru", 4.729, 2.418, 8.853], ["Ru", 1.096, 0.041, 8.905], ["Al", -0.231, 2.382, 9.028], ["Al", 6.029, 0.181, 9.072], ["Ru", 2.966, 9.398, 9.171], ["Al", -1.974, 9.522, 9.564], ["Ru", -0.835, 7.29, 9.85], ["Al", 4.05, 7.176, 9.94], ["Ru", 5.505, 5.083, 9.965], ["Al", 0.566, 5.036, 10.021], ["Al", 6.903, 2.866, 10.147], ["Ru", 1.966, 2.867, 10.179], ["Ru", 8.251, 0.685, 10.258], ["Al", 3.314, 0.705, 10.341], ["Ru", 0.199, 10.023, 10.671], ["Al", 5.044, 10.072, 10.849], ["Ru", 6.379, 7.847, 10.87], ["Al", 1.49, 7.776, 10.906], ["Al", -2.149, 5.554, 11.171], ["Ru", 2.783, 5.533, 11.189], ["Al", 4.199, 3.363, 11.336], ["Ru", -0.769, 3.361, 11.369], ["Ru", 5.545, 1.192, 11.51], ["Al", 0.576, 1.19, 11.514], ["Al", 2.43, 10.489, 11.76], ["Ru", -2.551, 10.509, 11.803], ["Ru", 3.697, 8.307, 12.094], ["Al", -1.236, 8.328, 12.116], ["Al", 5.068, 6.099, 12.311], ["Ru", 0.116, 6.095, 12.318], ["Ru", 6.413, 3.888, 12.534], ["Al", 1.448, 3.864, 12.552], ["Al", 7.754, 1.698, 12.702], ["Ru", 2.821, 1.7, 12.732], ["Al", -0.32, 10.991, 13.009], ["Ru", 4.617, 11.016, 13.046], ["Ru", 1.032, 8.805, 13.23], ["Al", 5.972, 8.806, 13.244], ["Ru", -2.578, 6.596, 13.489], ["Al", 2.362, 6.596, 13.493], ["Al", -1.224, 4.391, 13.693], ["Ru", 3.722, 4.386, 13.699], ["Al", 5.069, 2.183, 13.895], ["Ru", 0.112, 2.183, 13.933], ["Ru", 6.43, 0.013, 14.149], ["Al", 1.489, 0.019, 14.165], ["Ru", -1.68, 9.288, 14.426], ["Al", 3.271, 9.281, 14.435], ["Al", -0.315, 7.096, 14.637], ["Ru", 4.625, 7.091, 14.641], ["Al", 5.966, 4.889, 14.871], ["Ru", 1.023, 4.885, 14.885], ["Ru", 7.322, 2.695, 15.083], ["Al", 2.372, 2.691, 15.084], ["Ru", 3.724, 0.514, 15.351], ["Al", 8.654, 0.519, 15.383], ["Al", 0.584, 9.774, 15.579], ["Ru", 5.524, 9.789, 15.595], ["Al", 6.864, 7.585, 15.822], ["Ru", 1.925, 7.579, 15.829]], "upper_crystal": {"fills_the_heights_above_A": 15.93, "vectors_A": [[-9.8936, 0.0, 0.0], [4.4971, -11.4477, 0.0], [-3.5977, -2.1906, 0.2344]], "atoms_A": [["Ru", 1.925, 7.579, 15.812], ["Al", -0.324, 7.084, 14.641]]}}, "run_times": ["search for the boundary's low forms, on the learned potentials NEP89, PET-MAD-XS and PET-MAD, 5 runs: 6,225 to 6,279 s each on 32 vCPUs (AMD EPYC, Intel Xeon).", "anneals by molecular dynamics, and relaxations with a learned potential, and not DFT, 2 runs (262 to 266 atoms): 364 to 410 s each on one shared H100.", "r²SCAN relaxation of a form of the boundary, in our DFT code, 13 runs (262 to 266 atoms): 159 to 441 s each on 16 vCPUs (AMD EPYC, AMD EPYC 9755, Intel Xeon, Intel Xeon 6975P-C, Intel Xeon Platinum 8488C).", "r²SCAN relaxation of the guest in the perfect crystal, in our DFT code (144 atoms): 9 s on one H200.", "r²SCAN single point of the perfect supercell, in our DFT code, 2 runs (144 atoms): 6 to 78 s each on one H200.", "r²SCAN single point of the guest in the perfect crystal, in our DFT code (144 atoms): 51 s on one H200.", "PBEsol relaxation of the bulk, in our DFT code (2 atoms): 6 s on 16 vCPUs (AMD EPYC).", "PBEsol single point of the guest in the perfect crystal, in our DFT code (144 atoms): 29 s on one H200.", "PBEsol single point of the perfect supercell, in our DFT code (144 atoms): 38 s on one H200.", "RPBE relaxation of the bulk, in our DFT code (2 atoms): 6 s on 16 vCPUs (AMD EPYC).", "RPBE single point of the guest in the perfect crystal, in our DFT code (144 atoms): 31 s on one H200.", "RPBE single point of the perfect supercell, in our DFT code (144 atoms): 51 s on one H200.", "r²SCAN single point of the bicrystal with its guests, in our DFT code (266 atoms): 110 s on one H100.", "r²SCAN single points of the grains' perfect crystals, in our DFT code (2 atoms): 16 s on one H200.", "PBEsol single point of the bicrystal with its guests, in our DFT code (266 atoms): 59 s on one H100.", "PBEsol single points of the grains' perfect crystals, in our DFT code (2 atoms): 19 s on one H200.", "RPBE single point of the bicrystal with its guests, in our DFT code (266 atoms): 54 s on one H100.", "RPBE single points of the grains' perfect crystals, in our DFT code (2 atoms): 11 s on one H200.", "r²SCAN single point of the bicrystal, in our DFT code (262 atoms): 112 s on one H200.", "PBEsol single point of the bicrystal, in our DFT code (262 atoms): 50 s on one H200.", "RPBE single point of the bicrystal, in our DFT code (262 atoms): 58 s on one H200.", "r²SCAN transmission in our DFT code, 2 runs (388 to 390 atoms): 231 to 249 s each on one H100.", "PBEsol transmission in our DFT code, 2 runs (388 to 390 atoms): 180 to 205 s each on one H100.", "LAK transmission in our DFT code, 2 runs (388 to 390 atoms): 301 to 311 s each on one H100."]}